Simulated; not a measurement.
{"formula": "V2FeNi", "space_group": "P4/mmm", "property": "optical response and colour of a metal", "method": {"name": "r²SCAN", "program": "dft", "known_error": "In our tests on 21 metals, its reflectance near 633 nm missed the measured one by 4 percentage points in the median, but by 19 to 28 in copper, TiN and AuAl₂, and in an earlier test by 38 in VN."}, "notes": ["The spectrum is that of independent particles, without local fields or spin–orbit coupling. The free electrons' damping isn't calculated, but taken as 0.1 eV. The transitions between bands are smeared by 0.1 eV, and their lifetimes, which would smooth peaks and dips, are left out.", "A reflectance is a flat surface's at normal incidence, and the colour is that of its mirror reflection in daylight. They and ε are means over polarisations. The film is free-standing and has that mean ε, and the sunlight is AM1.5G. The sphere is far smaller than the wavelength, and a value for a range is a mean over photon energy. The dip is the lowest clear local minimum from 390 to 750 nm, and its place is only rough.", "These are the figures of the magnetic order that is given, and can change much with that order. The plasma energy and colour can be far off if the moments are false.", "The lowest plasmon is taken as the first energy at which ε₁ rises through zero with an ε₂ under 2, or under 5 if that zero is sharp. The strongest peak of energy loss can lie far higher. Over 8 eV ε₁ often grazes zero, so the plasmon can be many eV wide, and another zero could have counted. Its energy hasn't been tested against measurement.", "The remaining notes are on the crystal's structure and ground state.", "r²SCAN puts the magnetic metals Cr, Fe and Co too low in energy beside many of their compounds, so one that has been made can seem unstable, most of all where that element is among its competing phases.", "r²SCAN can give a metal moments that are too large, or that the real one lacks, and can choose the wrong order."], "caution": "The crystal's structure or ground state is in some doubt; see the notes after the results.", "values": {"unscreened_plasma_energy_of_free_electrons_eV": 5.07, "least_unscreened_plasma_energy_over_polarisations_eV": 4.91, "polarisation_of_plasmon_and_onset": "none, as they are those of the mean ε", "lowest_plasmon_eV": 15.45, "interband_onset_eV": null, "reflectance_percent": {"450 nm": 53, "550 nm": 52, "633 nm": 53, "650 nm": 54}, "permittivity_at_633_nm": {"ε1": 0.76, "ε2": 20}, "dip_in_reflectance": {"wavelength_nm": 580, "reflectance_percent": 51}, "interband_ε2": {"0.5 eV": 63, "0.75 eV": 43, "1 eV": 37, "1.25 eV": 33, "1.5 eV": 24, "2 eV": 20, "3 eV": 20, "5 eV": 9.2}, "colour_CIELAB": {"L*": 77, "a*": 1, "b*": -1, "C*": 1}, "sunlight_absorbed_by_an_opaque_piece_percent": 40, "daylight_through_a_10_nm_film_percent": 22, "width_of_hyperbolic_range_eV": 0.0, "absorption_of_a_small_sphere_in_water_um2_per_um3": {"400 to 700 nm": 12, "700 to 1350 nm": 5.1}, "mean_interband_ε2_from_800_to_2500_nm": 39}, "structure": {"cell": {"a": 4.065, "c": 3.017}, "sites": [["V", "2e", 0, 0.5, 0.5], ["Fe", "1a", 0, 0, 0], ["Ni", "1c", 0.5, 0.5, 0]], "relaxed_in": "r²SCAN", "starting_structure": "a calculated one from the Alexandria database"}, "ground_state": {"method": "r²SCAN", "program": "dft", "energy_above_hull_meV_per_atom": 119, "magnetic_order": "ferrimagnetic"}, "notes_on_the_results": {"notes": ["The free electrons' plasma energy is 5.07 eV (4.9 across c and 5.4 along c). The mean ε₁ first rises through zero at 1.82 eV, but with an ε₂ of 21 that is too damped to count as a plasmon. The lowest zero that is sharp, or has little loss, is the plasmon at 15.45 eV.", "Up to 8 eV, the mean ε₂ of the transitions between bands has a local peak of 4.8 at 7.0 eV. It is already over 1 at 0.3 eV, the lowest energy that is looked at, so no onset is given. A clear window, in which it stays under 1 just above the plasmon, is looked for only where the plasmon lies under 5 eV.", "At 633 nm, depending on the polarisation, it reflects 54% across c and 51% along c, a contrast of 4 points by the unrounded values.", "The absorption of a small sphere of it in water has no strong, clear peak between 0.5 and 5 eV, but rises to 49 μm² per μm³ by 5 eV. The sphere's plasmon needs ε₁ near −3.5 and a small ε₂.", "From 3.12 eV to 3.62 eV, ε₁ is negative for one polarisation and positive for another, and that is the widest of several such stretches. But to count as hyperbolic it has to be larger in size than ε₂ in both, and no such range is 0.05 eV wide. Within that stretch it comes nearest at 3.52 eV, where ε is −2.4 + 20i across c and 1.2 + 18i along c.", "The remaining notes are on the crystal's structure and ground state.", "The crystal's relaxation moved far from the starting structure."]}, "run_times": {"this_property": ["r²SCAN single point with independent-particle optics (4 atoms, 4,312 k-points, 2,156-point k-mesh for the optics, 71 bands, k·p interpolation between the k-points, spin-polarised): 3.0 min on 4 vCPUs (Intel Xeon)."]}}